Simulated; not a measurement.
{"formula": "CaZr2N3", "space_group": "Immm", "property": "relaxed structure and formation energy", "method": {"name": "r²SCAN", "program": "dft", "known_error": "On compounds other than oxides and halides in our tests, it missed measured formation enthalpies by 0.06 eV per atom and volumes by 1.6% on average. Its competing phases and elements may have used any of our builds. Put on one zero, their energies agreed within 0.13 meV per atom in nine of ten, but about one magnetic run in fifty ended in another state."}, "notes": ["A learned potential took the relaxation's first steps, and DFT finished it. No distortion of lower symmetry was looked for, except any that an order of spins or orbitals brings, so the crystal may be unstable against one.", "The hull is built from a list of measured and predicted phases of these elements, in the same method. Most of those were relaxed by a learned potential and then loosely by DFT, which in a few left the potential's cell as it was.", "In our tests the cohesive energies of 22 transition metals missed by 0.4 eV per atom on average, and a compound carries its elements' errors in proportion.", "The states at the Fermi level are averaged over about 0.1 eV.", "A label such as N1 counts that element's sites, in the structure's order.", "The formation energy is relative to fcc Ca, ω-Zr (lower in r²SCAN than its usual form) and N₂ molecules."], "structure": {"cell": {"a": 3.504, "b": 4.488, "c": 11.034}, "sites": [["Ca", "2a", 0, 0, 0], ["Zr", "4i", 0, 0, 0.3133], ["N", "2c", 0.5, 0.5, 0], ["N", "4j", 0.5, 0, 0.1974]], "relaxed_in": "r²SCAN", "before_relaxation": {"source": "a guess, made by putting other elements into a known structure and scaling its cell", "space_group": "Immm", "cell": {"a": 3.543, "b": 4.424, "c": 10.959}, "sites": [["Ca", "2a", 0, 0, 0], ["Zr", "4i", 0, 0, 0.312], ["N", "2c", 0.5, 0.5, 0], ["N", "4j", 0.5, 0, 0.2019]]}}, "values": {"formation_energy_eV_per_atom": -1.617, "energy_above_hull_meV_per_atom": 220, "cohesive_energy_eV_per_atom": 6.25, "band_gap_eV": 0.0, "states_at_fermi_level_per_eV_per_atom": 0.47, "unenhanced_sommerfeld_coefficient_mJ_per_K2_per_mol_of_atoms": 1.1, "density_g_per_cm3": 5.06, "volume_Å3_per_atom": 14.46, "magnetic_order": "none", "dimensions_of_bonding": 3, "is_polar": false, "nearest_neighbours_Å": {"Zr–N": 2.06, "Ca–N": 2.8}, "neighbours": {"Ca": "8 N (4 at 2.80 and 4 at 2.85 Å) [CaN₈ cube]", "Zr": "5 N (1 at 2.06, 2 at 2.17 and 2 at 2.25 Å), 6 Zr (4 at 3.17 and 2 at 3.50 Å) and 5 Ca (1 at 3.46 and 4 at 3.51 Å) [ZrN₅ trigonal bipyramid]", "N1": "2 Zr at 2.06 Å (180° apart) and 4 Ca at 2.85 Å", "N2": "4 Zr (2 at 2.17 and 2 at 2.25 Å) and 2 Ca at 2.80 Å"}, "shortest_distances_of_other_pairs_Å": {"Ca–Ca": 3.5}, "lowest_mixture_of_other_formulas": [{"formula": "CaZrN2", "space_group": "R-3m", "share_of_atoms": 0.667, "formation_energy_eV_per_atom": -1.767, "structure_is_from": "the Materials Project"}, {"formula": "ZrN", "space_group": "P6_3/mmc", "share_of_atoms": 0.333, "formation_energy_eV_per_atom": -1.953, "structure_is_from": "our own calculations"}], "energy_above_that_mixture_meV_per_atom": 212}, "notes_on_the_results": {"notes": ["Through its 8 N, Ca shares faces with 2 Ca, edges with 2 Ca and 10 Zr, and corners with 4 Ca and 4 Zr. Through its 5 N, Zr shares edges with 5 Ca and 4 Zr, and corners with 2 Ca and 5 Zr (Zr–N–Zr 108 to 180°).", "The crystal lies 220 meV per atom above another structure of this formula, one from our own calculations in space group P-3m1. That structure has a formation energy of −1.836 eV per atom and 12.8 Å³ per atom, and is listed with 6 atoms in its primitive cell. On its own mesh of k-points, that structure's gap is zero in r²SCAN.", "The ZrN in the mixture lies 16 meV per atom below a measured form, which is in space group Fm-3m (COD 1538058).", "No lower state came from starting with parallel spins."]}, "run_times": {"relaxation_and_ground_state": ["The learned potential PET-MAD, first guess at the structure, which DFT may not use (6 atoms): 15 s on 4 vCPUs (AMD EPYC).", "r²SCAN single point, 5 runs (6 atoms): from 6 s (432 k-points, light settings) to 12 s (1,125 k-points) on 4 vCPUs (AMD EPYC), summing to 42 s.", "r²SCAN relaxation (6 atoms, 480 k-points, 6 steps): 12 s on 4 vCPUs (AMD EPYC).", "r²SCAN single point with band energies (6 atoms, 540 k-points, bands at 408 k-points): 6 s on 16 vCPUs (AMD EPYC).", "Together these used 6.2 vCPU-minutes."]}}